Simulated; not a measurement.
{"material": "amorphous SiO₂/largely crystalline HfO₂ with an oxide layer of 50% Ag and 50% Mg", "family": "dipole layers between amorphous silica and largely crystalline hafnia", "design": {"dopant": "Mg", "codopant": "Ag", "share": 50}, "added_cations_1e14_per_cm2": {"Ag": 3.63, "Mg": 3.63}, "method": "Learned potentials made this structure. NEP89 quenched the two films, and PET-MAD relaxed them, and then, with every mass set to 25 u, melted the middle of the stack at 5000 K, held it at 3200 K for 4.5 ps, cooled it to 1400 K in 9 ps and then to 100 K, and relaxed it. r²SCAN at 500 eV (PAW, Γ point, dipole correction) then relaxed it for up to 12 steps, towards 0.12 eV/Å. Atoms tagged 0 stayed where the potentials put them, and those tagged 2 moved as one body. The undoped stacks' and crystalline oxides' values were calculated beforehand in the DFT code, with the same PAW files. A threshold shift is the vacuum step of a blank, which is the same stack with a layer of HfO₂, less this stack's.", "check_against_measurements": "This method missed its check: for six elements, differences between mean shifts were 0.32 V off, where 0.25 was allowed and predicting no change gives 0.44. That supports a large change's direction, and not its size. The other quantities are unchecked. No measured shift was compared for Ag.", "limits": "There is no silicon channel, gate metal or fixed charge, and the layer was put at the interface by hand. The potentials have no explicit long-range electrostatics. PET-MAD's energies favour large dipoles more than r²SCAN's do, so it probably exaggerates differences between layers. The slab's free faces can set its gap. The melt's height is fixed by an assumed volume for each oxide, which the added thickness mostly repeats.", "note": "This is one small glass. Its step scatters from glass to glass by 0.6 to 1.2 V, depending on the layer, so only the mean of many is a prediction. A state's shares are as the DFT code divides it among the atoms, and another division would give other shares.", "zero_of_the_shifts": "The blank only adds HfO₂ to HfO₂, which should shift nothing, yet its vacuum step lies 0.26 ± 0.05 V from that of the stack with no layer, for an unknown cause. So the zero of these shifts is unsure by about that much, and those from the blank were mostly more negative than the measured ones.", "threshold_shift_of_all_cells_V": {"mean": -0.776, "standard_error": 0.081, "cells": 123, "mean_from_the_stack_with_no_layer": -0.506}, "r2SCAN": {"vacuum_step_hafnia_less_silica_eV": -1.657, "slab_gap_eV": 3.264, "highest_filled_state_shares": {"Si": 0.01, "O": 0.42, "Hf": 0.01, "Ag": 0.55, "Mg": 0.0}, "lowest_empty_state_shares": {"Si": 0.0, "O": 0.41, "Hf": 0.55, "Ag": 0.03, "Mg": 0.01}, "threshold_shift_V": 0.149, "largest_force_left_eV_per_angstrom": 0.806, "dopants": {"Ag": {"effective_coordination_number": 3.42, "oxygen_bond_angstrom": 2.336, "share_of_its_oxygens_on_Si": 0.88, "share_of_its_oxygens_on_Hf": 0.38}, "Mg": {"effective_coordination_number": 3.79, "oxygen_bond_angstrom": 1.976, "share_of_its_oxygens_on_Si": 0.93, "share_of_its_oxygens_on_Hf": 0.2}}, "Si_O_Si_bridges": 41, "oxygens_on_one_Si": 15, "O_O_bonds": 0}, "structure_from_the_learned_potentials": {"cell_angstrom": [10.5, 10.5, 28.0], "elements": "Si O O O O O O Si O Si O O Si O Si Si O O O O O O O Si O Si Si Si O Si O O Si O Si O O O Si Si O O O O O O Si Si O O O O O O Si Si O O O O O Si Si O O O O Si O Si O Si O Hf Hf O Hf Hf Hf O O Hf Hf O O Hf Hf O Hf O O O O O O O Hf O Hf Hf O O O Hf O O O O O O Hf O O Hf O O O Hf O O O Hf O O O Hf O Hf O O O O O O O Hf Hf O Hf Hf O O O O O O Ag O Ag O Mg Mg O Ag Mg Ag O Mg", "tags": "00010101010100010110011010101001110000010110100111100011001011001011111012222121222122121121212221111221221122111111122222211221112121211221211111111111111111", "positions_angstrom": [[4.192, 7.309, 6.279], [10.113, 2.678, 6.955], [5.676, 0.878, 5.157], [0.131, 4.57, 14.472], [7.445, 2.252, 6.663], [3.354, 7.929, 12.736], [2.158, 2.069, 6.434], [5.566, 9.882, 11.083], [2.629, 6.923, 6.052], [3.169, 1.169, 11.961], [1.363, 6.406, 8.38], [0.795, 8.796, 10.073], [7.486, 5.762, 8.614], [6.693, 7.176, 8.5], [5.198, 10.013, 5.976], [8.27, 0.278, 9.806], [8.448, 8.192, 6.413], [7.716, 5.171, 10.083], [9.166, 7.798, 14.338], [10.499, 6.681, 6.012], [5.989, 3.708, 5.289], [2.766, 2.473, 10.989], [9.992, 6.541, 10.381], [3.377, 1.341, 7.229], [1.96, 0.108, 11.899], [1.363, 6.176, 6.752], [0.534, 10.059, 11.148], [5.959, 2.256, 6.039], [4.464, 0.54, 11.272], [1.162, 3.162, 7.115], [6.44, 9.789, 6.997], [8.426, 5.474, 12.348], [0.912, 7.132, 9.846], [9.366, 0.16, 10.99], [8.837, 1.728, 7.26], [5.156, 6.067, 5.92], [8.263, 9.516, 8.816], [6.666, 4.734, 7.659], [5.213, 7.354, 9.117], [2.282, 6.731, 12.488], [4.788, 8.552, 5.373], [4.685, 8.26, 14.953], [5.092, 6.133, 10.164], [4.737, 2.256, 7.139], [5.686, 9.162, 12.54], [1.644, 3.34, 8.671], [6.424, 5.077, 6.065], [9.951, 3.105, 14.628], [6.861, 0.278, 10.606], [3.698, 3.812, 15.21], [2.749, 5.367, 13.143], [8.926, 6.031, 7.93], [8.643, 1.626, 8.867], [3.774, 10.405, 6.645], [4.498, 2.755, 14.218], [9.19, 5.226, 10.933], [4.245, 7.67, 7.877], [7.83, 5.786, 5.565], [5.218, 8.779, 9.96], [1.404, 4.589, 6.429], [0.801, 7.033, 13.165], [0.05, 8.38, 13.821], [8.938, 6.659, 6.42], [8.978, 0.225, 6.648], [3.414, 1.744, 13.455], [2.813, 1.052, 8.727], [2.073, 6.632, 10.863], [1.946, 2.057, 9.633], [0.697, 1.185, 10.143], [4.875, 7.981, 13.35], [5.697, 6.613, 13.157], [8.029, 9.513, 7.205], [2.044, 6.337, 16.558], [9.655, 1.498, 22.416], [4.407, 9.331, 21.315], [0.909, 7.892, 22.84], [6.156, 1.496, 22.417], [0.67, 3.032, 17.596], [9.655, 6.747, 22.415], [9.562, 7.066, 17.105], [2.657, 8.215, 21.023], [7.905, 9.334, 21.318], [2.657, 6.744, 22.412], [4.258, 6.773, 18.291], [0.903, 5.452, 22.782], [0.906, 4.081, 21.314], [9.668, 5.812, 18.751], [7.901, 5.454, 22.789], [2.687, 10.459, 18.722], [0.905, 9.43, 19.188], [7.907, 2.646, 22.842], [7.894, 9.818, 19.106], [6.157, 2.967, 21.027], [6.129, 4.459, 16.983], [7.908, 7.896, 22.843], [4.406, 7.893, 22.841], [7.905, 4.084, 21.316], [9.267, 1.993, 18.019], [7.983, 8.31, 17.52], [5.984, 0.348, 18.699], [7.896, 7.007, 19.048], [2.656, 2.964, 21.022], [4.404, 2.643, 22.841], [4.685, 8.279, 16.891], [7.901, 0.205, 22.791], [9.644, 0.245, 20.831], [4.08, 1.313, 18.137], [0.035, 9.428, 12.617], [0.909, 2.643, 22.84], [2.652, 0.24, 20.83], [2.61, 5.533, 18.54], [5.461, 3.43, 13.105], [1.18, 1.308, 18.448], [4.558, 3.035, 17.089], [9.661, 9.55, 17.157], [2.752, 9.113, 17.213], [7.832, 4.433, 19.092], [0.907, 9.331, 21.314], [9.655, 8.219, 21.027], [6.152, 0.244, 20.831], [0.903, 0.202, 22.784], [4.406, 4.082, 21.314], [2.653, 5.49, 20.829], [6.47, 2.084, 17.943], [0.836, 4.307, 19.233], [6.156, 6.744, 22.416], [6.15, 5.493, 20.829], [6.106, 5.74, 18.647], [8.469, 3.176, 15.355], [6.408, 7.082, 16.999], [4.407, 0.202, 22.786], [0.536, 2.383, 15.656], [6.157, 8.218, 21.027], [6.213, 9.607, 17.141], [9.644, 5.494, 20.83], [7.923, 3.333, 17.272], [9.836, 0.224, 18.711], [9.656, 2.969, 21.027], [2.656, 1.495, 22.414], [0.931, 7.984, 17.029], [4.406, 5.451, 22.785], [9.708, 4.441, 17.278], [2.574, 3.779, 17.424], [0.991, 6.808, 18.822], [5.225, 1.984, 15.468], [4.475, 9.492, 19.208], [7.428, 2.576, 13.174], [4.496, 4.345, 19.097], [1.177, 0.421, 15.058], [0.996, 8.777, 15.1], [2.102, 4.991, 14.95], [6.449, 5.664, 11.685], [9.681, 2.261, 13.28], [3.8, 4.576, 11.176], [9.506, 5.992, 13.832], [5.916, 5.428, 14.95], [10.007, 3.907, 10.757], [9.941, 2.161, 11.382]]}, "structure_after_r2SCAN": {"cell_angstrom": [10.5, 10.5, 28.0], "elements": "Si O O O O O O Si O Si O O Si O Si Si O O O O O O O Si O Si Si Si O Si O O Si O Si O O O Si Si O O O O O O Si Si O O O O O O Si Si O O O O O Si Si O O O O Si O Si O Si O Hf Hf O Hf Hf Hf O O Hf Hf O O Hf Hf O Hf O O O O O O O Hf O Hf Hf O O O Hf O O O O O O Hf O O Hf O O O Hf O O O Hf O O O Hf O Hf O O O O O O O Hf Hf O Hf Hf O O O O O O Ag O Ag O Mg Mg O Ag Mg Ag O Mg", "tags": "00010101010100010110011010101001110000010110100111100011001011001011111012222121222122121121212221111221221122111111122222211221112121211221211111111111111111", "positions_angstrom": [[4.192, 7.309, 6.279], [10.113, 2.678, 6.955], [5.676, 0.878, 5.157], [0.784, 4.541, 14.24], [7.445, 2.252, 6.663], [3.569, 7.993, 12.605], [2.158, 2.069, 6.434], [5.598, 9.938, 10.98], [2.629, 6.923, 6.052], [3.245, 1.23, 11.848], [1.363, 6.406, 8.38], [0.824, 8.862, 10.055], [7.486, 5.762, 8.614], [6.693, 7.176, 8.5], [5.198, 10.013, 5.976], [8.282, 0.276, 9.793], [8.448, 8.192, 6.413], [7.705, 5.273, 10.141], [9.508, 7.819, 14.47], [10.499, 6.681, 6.012], [5.989, 3.708, 5.289], [2.734, 2.512, 10.924], [10.03, 6.617, 10.386], [3.377, 1.341, 7.229], [2.001, 0.199, 11.923], [1.363, 6.176, 6.752], [0.557, 10.126, 11.137], [5.959, 2.256, 6.039], [4.439, 0.54, 11.063], [1.162, 3.162, 7.115], [6.44, 9.789, 6.997], [8.765, 5.346, 12.437], [0.927, 7.208, 9.813], [9.367, 0.167, 10.983], [8.837, 1.728, 7.26], [5.156, 6.067, 5.92], [8.263, 9.516, 8.816], [6.666, 4.734, 7.659], [5.213, 7.354, 9.117], [2.52, 6.782, 12.333], [4.788, 8.552, 5.373], [5.134, 8.135, 14.723], [4.997, 6.047, 10.021], [4.737, 2.256, 7.139], [5.837, 9.295, 12.444], [1.644, 3.34, 8.671], [6.424, 5.077, 6.065], [10.666, 3.05, 14.265], [6.852, 0.362, 10.508], [4.463, 3.964, 14.834], [3.095, 5.408, 12.842], [8.926, 6.031, 7.93], [8.643, 1.626, 8.867], [3.774, 10.405, 6.645], [5.008, 2.841, 13.771], [9.242, 5.269, 10.9], [4.245, 7.67, 7.877], [7.83, 5.786, 5.565], [5.239, 8.756, 9.954], [1.404, 4.589, 6.429], [1.012, 7.054, 13.02], [0.379, 8.393, 13.777], [8.938, 6.659, 6.42], [8.978, 0.225, 6.648], [3.74, 1.878, 13.25], [2.813, 1.052, 8.727], [2.18, 6.746, 10.733], [1.926, 2.036, 9.597], [0.705, 1.124, 10.067], [5.138, 7.975, 13.116], [5.958, 6.652, 12.746], [8.029, 9.513, 7.205], [2.896, 6.278, 16.284], [10.458, 1.349, 21.972], [5.21, 9.182, 20.87], [1.711, 7.743, 22.395], [6.959, 1.347, 21.972], [1.445, 2.876, 17.188], [10.458, 6.598, 21.97], [10.485, 6.876, 16.657], [3.46, 8.066, 20.578], [8.708, 9.185, 20.874], [3.46, 6.595, 21.968], [5.075, 6.655, 18.01], [1.706, 5.303, 22.337], [1.709, 3.932, 20.869], [10.456, 5.676, 18.319], [8.704, 5.305, 22.344], [3.492, 10.421, 18.284], [1.695, 9.273, 18.718], [8.71, 2.497, 22.398], [8.674, 9.693, 18.663], [6.959, 2.818, 20.582], [6.931, 4.335, 16.571], [8.71, 7.747, 22.398], [5.208, 7.744, 22.396], [8.708, 3.935, 20.872], [10.033, 1.826, 17.598], [8.824, 8.095, 16.729], [6.843, 0.162, 18.227], [8.685, 6.851, 18.402], [3.459, 2.815, 20.577], [5.207, 2.494, 22.396], [5.428, 8.165, 16.613], [8.704, 0.056, 22.346], [10.447, 0.096, 20.387], [4.856, 1.199, 17.631], [0.096, 9.44, 12.607], [1.712, 2.494, 22.396], [3.455, 0.091, 20.386], [3.403, 5.383, 18.144], [5.825, 3.478, 12.514], [1.929, 1.18, 18.086], [5.337, 2.942, 16.632], [10.428, 9.417, 16.737], [3.52, 9.063, 16.82], [8.618, 4.276, 18.704], [1.71, 9.182, 20.87], [10.458, 8.07, 20.582], [6.954, 0.095, 20.386], [1.706, 0.053, 22.339], [5.209, 3.933, 20.869], [3.456, 5.341, 20.385], [7.214, 1.916, 17.449], [1.64, 4.155, 18.805], [6.959, 6.595, 21.971], [6.953, 5.344, 20.384], [6.903, 5.624, 18.193], [9.177, 3.081, 15.002], [7.111, 6.922, 16.476], [5.21, 0.052, 22.342], [1.261, 2.282, 15.247], [6.96, 8.068, 20.583], [7.011, 9.46, 16.657], [10.447, 5.345, 20.385], [8.687, 3.18, 16.923], [10.577, 0.065, 18.289], [10.459, 2.82, 20.582], [3.459, 1.346, 21.969], [1.75, 7.93, 16.813], [5.209, 5.302, 22.341], [10.482, 4.282, 16.892], [3.337, 3.627, 17.0], [1.778, 6.661, 18.512], [5.865, 1.999, 14.892], [5.288, 9.372, 18.738], [7.915, 2.86, 13.098], [5.282, 4.186, 18.65], [1.951, 0.317, 14.588], [1.531, 8.682, 14.86], [2.77, 4.984, 14.691], [6.089, 5.224, 11.479], [10.356, 2.264, 12.916], [3.384, 4.606, 10.359], [9.998, 5.91, 13.785], [6.694, 5.544, 14.505], [9.984, 3.968, 10.446], [9.918, 2.234, 11.083]]}, "run_times": ["melt and quench of 2 cells with the learned potential PET-MAD, 64 runs (158 atoms): 2,712 to 5,168 s each on 4 vCPUs (AMD EPYC, Intel Xeon).", "r²SCAN relaxation, 124 runs (158 atoms): 103 to 993 s each on 16 vCPUs (AMD EPYC, Intel Xeon).", "HSE06 single point, 3 runs (158 atoms): 887 to 1,082 s each on 16 vCPUs (Intel Xeon)."]}